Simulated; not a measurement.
{"step": "cyclo[C(CO)CCHCHCH]* → cyclo[CCCHCHCH]* + CO*", "face": "Pt(111)", "about": "Part of a network of reactions for the thermal atomic layer deposition of Pt on itself. The slab was cut from the crystal at rev-vdW-DF2's lattice (a = 3.954 Å), and is 6.8 Å thick, with its lowest 50% of atoms held. In rev-vdW-DF2's tests of this slab with Cl, CO and an adatom, a finer k-mesh than the energies' moved an energy of adsorption by up to 0.02 eV (1.5%), a wider cell (where the site was the same) by 0.03 eV (1.7%), and more held layers by 0.04 eV (2.7%), where the percentages are of those energies' mean size.", "method": "Plane-wave PAW DFT in our DFT code. rev-vdW-DF2 made the structures and vibrations, from starts that learned potentials proposed, and r²SCAN+rVV10, optB88-vdW and RPBE are single points on those structures. optB88-vdW is close kin to rev-vdW-DF2, so their agreement shows little, and RPBE has no dispersion, so it binds large fragments too weakly. A star marks what is adsorbed. Each fragment is alone in its cell on a clean face, where a film that grows is crowded and rough. Energies are electronic, with no zero-point energy unless they say so. The slab is Pt76, with its lowest 38 atoms held, in a cell of 1.29 nm² by 25 Å, with a dipole correction. Its k-mesh is 2×2 shifted for structures and 3×3 shifted for energies, which are extrapolated from a Gaussian smearing of 0.2 eV. Each energy had a search for lower electronic states. rev-vdW-DF2's also tested for a magnet, and the other methods have spin only where it found one. Wavenumbers are with the slab held still, so by the reduced mass the stretch of a bond to one of its atoms is too low, by up to about half where that atom is much the lighter. Reactants and products are each at their lowest found, and apart, from runs that aren't among those timed here. Atoms count as bonded within 1.22 times the sum of their covalent radii plus 0.1 Å, and hollows of different stacking aren't told apart.", "search": "The learned potential PET-MAD began 18 scans and 40 guesses with the bonds half made, and refined the lowest, which it also tried at 24 other places. Another learned potential climbed from 32 copies of the lowest tops. DFT tried 2 of the lowest paths, and a lower one may exist. Moves between sites and conformers are taken to be faster than the step. One calculator jumped between all these structures, which is the likely cause of any warning on its trajectory's energy.", "known_errors": ["Against 15 barriers of small molecules on Ru, Rh, Ir and NiAl, derived from measurements (three are those of functionals that match molecular beams, one of them RPBE), the mean absolute error was 0.41 eV (46% of the mean size) in rev-vdW-DF2, 0.50 (55%) in r²SCAN+rVV10, 0.35 (39%) in optB88-vdW and 0.16 (18%) in RPBE. On average rev-vdW-DF2 put the 7 from the gas 0.56 eV (77%) too low, the 5 splittings on the surface 0.29 eV (31%) too low and the 3 recombinations 0.28 eV (22%) too high. In rev-vdW-DF2, 29 differences between them of over 0.2 eV (0.87 on average) were 58% off, and 86% had the right sign. So rev-vdW-DF2 missed our pass mark (0.2 eV and 25%, with differences under 50% off and 85% right in sign). RPBE met it. Trends between faces are barely tested. No measured case had a halogen, a precursor or a large ligand, or was on Mo or a silicide.", "A random 162 steps were searched again on PET-MAD alone, about three times as hard and from another seed. In rev-vdW-DF2 its top was over 0.1 eV lower (about 14% of a typical barrier) in 24, and that much higher in 11. Only 10 of the lower ones were converged saddles that lead to the products, and those were at most 0.5 eV lower.", "As a test of the program alone, VASP made r²SCAN+rVV10 single points on the same structures for 1099 steps of smaller fragments without spin. Its barriers differed from our DFT code's by a mean 0.004 eV (0.6% of their mean size), and by at most 0.03."], "outcome": "The top is a saddle that was converged on DFT's forces, with a negative curvature along its mode. DFT relaxations from its two sides gave the structures before and after it. Those could stop at 0.05 eV/Å, so either may be a shelf and no true minimum.", "top_above_the_reactants_eV": {"rev-vdW-DF2": 0.97, "r²SCAN+rVV10": 0.99, "optB88-vdW": 0.95, "RPBE": 0.91, "range": "0.08 eV, 8% of their mean size (0.04 eV without RPBE)"}, "reaction_energy_eV": {"rev-vdW-DF2": 0.05, "r²SCAN+rVV10": 0.04, "optB88-vdW": 0.08, "RPBE": -0.06, "range": "0.14 eV, of values near zero (0.04 eV without RPBE)", "signs": "differ, but only by RPBE's"}, "rates": {"about": "By transition-state theory, at kT/h over the highest in free energy of the top and the two sides, with no tunnelling, diffusion or count of equivalent paths. Where two fragments meet, a constant is per site, and is to be multiplied by both coverages. The adsorbate's atoms vibrate harmonically on a rigid slab, with imaginary modes and those under 50 cm⁻¹ raised to that, which understates the entropy of what is loosely bound.", "°C": [200, 300, 400], "forward": {"rev-vdW-DF2_zero_point_change_to_the_top_eV": -0.07, "rev-vdW-DF2_prefactor_over_the_top_at_300_°C_per_s": "3.1e+13", "log10_rate_constant_per_s": {"rev-vdW-DF2": [3.8, 5.6, 6.8], "r²SCAN+rVV10": [3.6, 5.4, 6.7], "optB88-vdW": [4.0, 5.8, 7.0], "RPBE": [4.4, 6.1, 7.3], "range": [0.8, 0.7, 0.6], "range_without_RPBE": [0.4, 0.4, 0.3]}}, "backward": {"rev-vdW-DF2_zero_point_change_to_the_top_eV": 0.0, "rev-vdW-DF2_prefactor_over_the_top_at_300_°C_per_s": "8.3e+12", "log10_rate_constant_per_s": {"rev-vdW-DF2": [3.2, 4.9, 6.1], "r²SCAN+rVV10": [2.9, 4.6, 5.9], "optB88-vdW": [3.7, 5.3, 6.5], "RPBE": [2.6, 4.4, 5.7], "range": [1.1, 0.9, 0.8], "range_without_RPBE": [0.8, 0.7, 0.6]}}}, "in_rev-vdW-DF2": {"apart": {"cyclo[C(CO)CCHCHCH]*": "C to 1 Pt (×3); C to 3 Pt", "cyclo[CCCHCHCH]*": "C to 2 Pt (×2)", "CO*": "C to 3 Pt"}, "along_the_path": {"before": {"eV_against_the_top_on_the_structures_mesh": -0.95, "parting_C2–C3_Å": 1.5, "bonded": "C to 1 Pt (×3); C to 3 Pt"}, "top": {"eV_against_the_top_on_the_structures_mesh": 0.0, "parting_C2–C3_Å": 2.22, "bonded": "C to 1 Pt (×3); C to 2 Pt"}, "after": {"eV_against_the_top_on_the_structures_mesh": -0.56, "parting_C2–C3_Å": 3.38, "bonded": "C to 1 Pt (×3); C to 2 Pt"}}, "at_the_top": {"bonds_to_the_slab_Å": {"C2–Pt(s)": [1.92], "C3–Pt(s)": [1.99], "C4–Pt(s)": [1.98, 2.23], "C5–Pt(s)": [2.32]}, "own_bonds_Å": {"O1–C2": 1.16, "C3–C4": 1.46, "C4–C5": 1.45, "C5–C7": 1.45, "C3–C9": 1.44, "C7–C9": 1.39}, "bader_charge_e": -0.18, "bader_charges_e": {"O1": -1.08, "C2": 1.03, "C3": -0.12, "C4": -0.15, "C5": -0.05, "C7": -0.01, "C9": -0.01}, "work_function_eV": {"clean": 5.95, "with_it": 5.4}, "d_band_centre_of_the_bonded_atoms_when_clean_eV": -2.18, "largest_move_of_a_slab_atom_Å": 0.21, "wavenumbers_cm-1": "430i 50 92 106 172 234 251 279 376 410 422 527 561 720 790 806 830 890 986 1025 1078 1088 1168 1249 1338 1401 1925 3095 3114 3134", "structure_Å": "O1 0.00 0.00 3.17; C2 -0.22 0.23 2.05; C3 -1.97 1.57 1.84; C4 -1.38 2.87 1.52; C5 -2.04 3.84 2.37; H6 -1.68 4.85 2.59; C7 -2.91 3.10 3.25; H8 -3.54 3.55 4.02; C9 -2.86 1.74 2.96; H10 -3.44 0.95 3.42; Pt(s) 0.16 0.02 0.19; Pt(s) -2.52 0.97 0.02; Pt(s) -2.75 3.99 0.16; Pt(s) -0.04 2.93 0.06"}}, "run_times": ["a search for a fragment's poses with the learned potential PET-MAD (86 atoms): 483 s on 16 vCPUs (AMD EPYC).", "a search for a step's saddles with the learned potential PET-MAD (86 atoms): 1,291 s on 16 vCPUs (AMD EPYC).", "rev-vdW-DF2 search for a saddle and its ends in our DFT code, with the learned potential PET-MAD choosing the steps (86 atoms): 1,178 s on 16 vCPUs (Intel Xeon).", "rev-vdW-DF2 relaxation of a slab in our DFT code (76 atoms): 85 s on 16 vCPUs (Intel Xeon).", "rev-vdW-DF2 single point on a slab in our DFT code, with a search for lower electronic states, 3 runs (76 to 86 atoms): 26 to 482 s each on 16 vCPUs (AMD EPYC).", "r²SCAN+rVV10 single point on a slab in our DFT code, with a search for lower electronic states, 2 runs (76 to 86 atoms): 201 to 213 s each on 16 vCPUs (AMD EPYC).", "optB88-vdW single point on a slab in our DFT code, with a search for lower electronic states, 2 runs (76 to 86 atoms): 106 to 124 s each on 16 vCPUs (AMD EPYC, Intel Xeon).", "RPBE single point on a slab in our DFT code, with a search for lower electronic states, 2 runs (76 to 86 atoms): 88 to 91 s each on 16 vCPUs (Intel Xeon).", "searches for saddles and their ends with a learned potential, and not DFT (86 atoms): 18 s on one shared H100.", "rev-vdW-DF2 force constants of an adsorbate by finite differences in our DFT code, 2 runs (86 atoms): 778 to 1,433 s each on 16 vCPUs (AMD EPYC, Intel Xeon)."]}